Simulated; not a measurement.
{"formula": "MgMn2WO6", "space_group": "P2_1/c", "property": "magnetocrystalline anisotropy and orbital moments", "method": {"name": "r²SCAN with spin–orbit coupling, in the projected form, by second variation, without the spins' canting", "program": "dft", "known_error": "On insulators with first-row d³ or high-spin d⁵ ions in our tests, it missed the measured anisotropy by up to 0.35 meV per magnetic atom. On eight of those in the DFT code, second variation missed by up to 0.13 meV, which was half of that crystal's measured value, and gave the wrong sign for one with a tiny anisotropy. r²SCAN has no unique form for spins that can tilt. On 60 random magnets with small cells, in the DFT code but with older PAW data and coarser k-meshes, the spin–orbit part in its multicollinear form, which we trust less, differed from the projected form's by a median of 21%, and had the other sign for 6."}, "notes": ["These values belong to the calculated collinear order, which may well not be the real one, and another order would have others.", "In the calculated order, spins are opposed in all of the Mn–Mn pairs at 3.68 Å and in none at 3.81 Å. The real crystal's pattern can be another.", "Spin–orbit coupling is added to the collinear state by second variation. In r²SCAN the spin moments within atomic spheres are Mn ±4.14 μB. This calculation leaves out the U, so its moments and gap differ from the ground state's. Without spin–orbit coupling, and on a rough k-mesh, the gap is about 2.0 eV.", "The anisotropy is for 0 K, and includes the dipolar energy.", "The remaining notes are on the crystal's structure and ground state.", "In our tests on oxides of divalent Mn or Ni, the gap in r²SCAN with a U was mostly too narrow, by up to 1.8 eV.", "With spin–orbit coupling a gap in r²SCAN+U is usually too narrow, so it needn't be nearer the real one than the gap without.", "r²SCAN+U can choose the wrong magnetic order, or give one to a crystal that really has none."], "caution": "Some of these results are doubtful; see the notes after them.", "structure": {"cell": {"a": 5.212, "b": 5.395, "c": 9.237, "beta": 124.37}, "sites": [["Mg", "2a", 0, 0, 0], ["Mn", "4e", 0.2578, 0.0499, 0.7472], ["W", "2d", 0.5, 0, 0.5], ["O", "4e", 0.1433, 0.0559, 0.2618], ["O", "4e", 0.2521, 0.6816, 0.0563], ["O", "4e", 0.3963, 0.2011, 0.0692]], "relaxed_in": "r²SCAN+U (U = 1.7 eV on Mn and 3 eV on W)", "starting_structure": "a calculated one from the Open Quantum Materials Database"}, "values": {"anisotropy_constant_MJ_per_m3": 0.26, "anisotropy_energy_meV_per_magnetic_atom": 0.086, "easy_axis": "[1 0 0.66]", "hard_axis": "b", "direction_is_clear_of_the_known_error": false}, "ground_state": {"method": "r²SCAN+U", "program": "dft", "energy_above_hull_meV_per_atom": 22, "magnetic_order": "antiferromagnetic"}, "notes_on_the_results": {"notes": ["The easiest direction comes out as [1 0 0.66]. Spins along [3 0 −1] cost 0.086 meV per magnetic atom more, and along b, the hardest, 0.124. The barrier between the first two is K = 0.256 MJ/m³. In our tests on insulators semilocal functionals have missed by as much as this K, so which direction is easiest is in some doubt.", "In meV per magnetic atom, the energy along [3 0 −1] less that along [1 0 0.66] is made of +0.026 from spin–orbit coupling in second variation and +0.059 from the dipolar fields between the atoms (without a sample's shape). Half the change in each element's spin–orbit energy is Mg +0.000, Mn +0.004, W +0.021, O +0.002. That splits what two elements cause together equally between them, and would add up to the first part if second order were exact.", "Orbital moments projected on orthogonalised (Löwdin) atomic orbitals are all under 0.002 μB.", "The dipolar part is summed over the spin density of the run without spin–orbit coupling. It leaves out each atom's field on itself, taking an atom to be all the points that lie nearest to it. With touching spheres as the atoms, it would be +0.063 meV per magnetic atom, in place of +0.059.", "In its projected form, r²SCAN sees the spin density only along the direction that is being tested, so a tilt of the spins away from that direction has no exchange field. Symmetry lets the spins cant when they lie along some of these directions. The projected form leaves out the energy of that canting, which can exceed the whole anisotropy, and reverse its sign. Second variation in the multicollinear form, which includes canting but can also give an ion a false anisotropy, above all one of spin ½, would make the whole energy along [3 0 −1] less that along [1 0 0.66] +0.073 meV per magnetic atom, in place of +0.086.", "The finest k-mesh has 432 points, with a smearing of 0.05 eV. The directions are compared by their free energies at that smearing. The PAW data and the cutoff, of 594 eV, are the defaults of the DFT code."]}, "run_times": {"this_property": ["r²SCAN single point (20 atoms, 54 k-points, spin-polarised): 60 s on 4 vCPUs (Intel Xeon).", "NumPy and SciPy, dipolar sum over the spin density: 28 s on 4 vCPUs (Intel Xeon).", "r²SCAN single point with force-theorem magnetic anisotropy, continued from the converged state, 2 runs (20 atoms, 54 k-points, 432-point k-mesh for the non-self-consistent bands, spin-polarised): 12 to 14 min each on 4 vCPUs (Intel Xeon).", "Together these used 1.8 vCPU-hours."]}}